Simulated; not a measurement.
{"formula": "Li2EuMg2Ge2", "space_group": "R-3m", "property": "relaxed structure and formation energy", "method": {"name": "r²SCAN", "program": "dft", "known_error": "On alloys and other crystals with few anions or none in our tests, it missed measured formation enthalpies by 0.05 eV per atom and volumes by 1.5% on average. Its competing phases and elements may have used any of our builds. Put on one zero, their energies agreed within 0.13 meV per atom in nine of ten, but about one magnetic run in fifty ended in another state."}, "notes": ["A learned potential took the relaxation's first steps, and DFT finished it. No distortion of lower symmetry was looked for, except any that an order of spins or orbitals brings, so the crystal may be unstable against one.", "The hull is built from a list of measured and predicted phases of these elements, in the same method. Most of those were relaxed by a learned potential and then loosely by DFT, which in a few left the potential's cell as it was.", "The states at the Fermi level are averaged over about 0.1 eV.", "Our list of phases has no other structure of this formula, so none was compared.", "r²SCAN puts Eu's filled 4f levels too high, which narrows the gap of a compound of divalent Eu or closes it, and its volume can be 5% too small.", "r²SCAN can choose the wrong magnetic order in a metal."], "values": {"formation_energy_eV_per_atom": -0.505, "energy_above_hull_meV_per_atom": 5, "cohesive_energy_eV_per_atom": 2.86, "band_gap_eV": 0.0, "states_at_fermi_level_per_eV_per_atom": 0.19, "unenhanced_sommerfeld_coefficient_mJ_per_K2_per_mol_of_atoms": 0.46, "density_g_per_cm3": 4.14, "volume_Å3_per_atom": 20.63, "magnetic_order": "ferromagnetic", "kind_of_order_is_decided_in_this_method": true, "net_moment_μB_per_formula_unit": 7.0, "dimensions_of_bonding": 3, "is_polar": false, "nearest_neighbours_Å": {"Li–Ge": 2.6, "Mg–Ge": 2.81, "Eu–Mg": 3.31}, "neighbours": {"Li": "3 Ge at 2.60 Å, 3 Mg at 2.84 Å and 3 Eu at 3.39 Å", "Eu": "2 Mg at 3.31 Å, 6 Ge at 3.33 Å and 6 Li at 3.39 Å", "Mg": "4 Ge (1 at 2.81 and 3 at 2.88 Å), 3 Li at 2.84 Å, 3 Mg at 3.04 Å and 1 Eu at 3.31 Å", "Ge": "3 Li at 2.60 Å, 4 Mg (1 at 2.81 and 3 at 2.88 Å) and 3 Eu at 3.33 Å"}, "shortest_distances_of_other_pairs_Å": {"Li–Li": 3.88}, "lowest_mixture_of_other_formulas": [{"formula": "Li2MgGe", "space_group": "P6_3mc", "share_of_atoms": 0.571, "formation_energy_eV_per_atom": -0.395, "structure_is_from": "our own calculations"}, {"formula": "EuMgGe", "space_group": "Pnma", "share_of_atoms": 0.429, "formation_energy_eV_per_atom": -0.662, "structure_is_from": "the Materials Project"}], "energy_above_that_mixture_meV_per_atom": 5}, "structure": {"cell": {"a": 4.508, "c": 24.624}, "sites": [["Li", "6c", 0, 0, 0.4213], ["Eu", "3a", 0, 0, 0], ["Mg", "6c", 0, 0, 0.1346], ["Ge", "6c", 0, 0, 0.2487]], "relaxed_in": "r²SCAN", "before_relaxation": {"source": "a calculated one from the Alexandria database", "space_group": "R-3m", "cell": {"a": 4.528, "c": 24.638}, "sites": [["Li", "6c", 0, 0, 0.4221], ["Eu", "3a", 0, 0, 0], ["Mg", "6c", 0, 0, 0.1349], ["Ge", "6c", 0, 0, 0.2503]]}}, "notes_on_the_results": {"notes": ["The formation energy is relative to bcc Li, distorted bcc Eu (antiferromagnetic in r²SCAN), hcp Mg and diamond Ge.", "The relaxed crystal is itself among the listed phases, one built by analogy with a form of Li₂BaMg₂Ge₂.", "It has no gap, as the valence and conduction bands overlap, by at least 0.55 eV."]}, "run_times": {"relaxation_and_ground_state": ["The learned potential PET-OMat, first guess at the structure, which DFT may not use (7 atoms): 12 s on 4 vCPUs (AMD EPYC).", "r²SCAN single point, 4 runs (spin-polarised): from 8 s (7 atoms, 64 k-points) to 21 s (7 atoms, 722 k-points) on 4 vCPUs (Intel Xeon), summing to 52 s.", "r²SCAN single point, 4 runs (spin-polarised): from 10 s (14 atoms, 128 k-points, light settings) to 29 s (28 atoms, 64 k-points, light settings) on 16 vCPUs (Intel Xeon), summing to 63 s.", "r²SCAN relaxation (7 atoms, 338 k-points, spin-polarised, 5 steps): 13 s on 16 vCPUs (Intel Xeon).", "r²SCAN single point with band energies, 4 runs (7 atoms, 722 k-points, spin-polarised): from 20 s (bands at 13 k-points) to 50 s (bands at 11 k-points) on 16 vCPUs (Intel Xeon), summing to 2.0 min.", "Together these used 56 vCPU-minutes."]}}